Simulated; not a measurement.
{"formula": "ZnMnGa4Se8", "space_group": "C2", "property": "electronic permittivity and Born charges", "method": {"name": "HSE06 perturbation theory, with the ions held, on the structure from r²SCAN+rVV10, in its magnetic order and averaged over that order's domains", "program": "dft", "known_error": "In our tests of HSE06 on 15 magnetic insulators, beside four in which it gave no value or didn't finish, the electronic permittivity was typically 6% from the measured one, and no crystal's mean error was much over 10%, except in two compounds of Eu, whose values were 20 and 51% too high."}, "notes": ["The indices and the reflectance, at normal incidence, hold well below the gap and above the vibrations, and the polarisability is by Clausius and Mossotti's relation. A single permittivity is a mean over directions, and the single index and the reflectance follow from the mean electronic permittivity. The principal indices are listed lowest first, and the birefringence is their spread.", "Tensors have x along a and y in the plane of a and b, and a Born tensor is that of the atom at its site's listed position, with a row for each direction of the field. An element's sites are numbered in the structure's order.", "The structure's stability wasn't tested in HSE06.", "The remaining notes are on the crystal's structure and ground state.", "Without a U, the gap in r²SCAN+rVV10 of a compound with moments on an open d shell can be several times too narrow.", "r²SCAN+rVV10 can choose the wrong magnetic order, or give one to a crystal that really has none."], "caution": "Some of these results are doubtful; see the notes after them.", "values": {"electronic_permittivity": 6.4, "refractive_index": 2.53, "principal_refractive_indices": [2.518, 2.52, 2.55], "birefringence": 0.032, "reflectance_below_the_gap": 0.188, "electronic_polarisability_Å3_per_formula_unit": 51.9, "electronic_permittivity_tensor": [[6.35, 0, 0], [0, 6.5, 0], [0, 0, 6.34]], "born_charges_e": [{"site": "Zn", "mean": 2.09, "tensor": [[2.23, 0, 0.37], [0, 1.82, 0], [-0.35, 0, 2.22]]}, {"site": "Mn", "mean": 1.89, "tensor": [[1.99, 0, 0.32], [0, 1.66, 0], [-0.35, 0, 2.0]]}, {"site": "Ga1", "mean": 2.63, "tensor": [[2.67, 0, -0.56], [0, 2.63, 0], [0.56, 0, 2.59]]}, {"site": "Ga2", "mean": 2.65, "tensor": [[2.62, 0, -0.57], [0, 2.64, 0], [0.57, 0, 2.7]]}, {"site": "Ga3", "mean": 2.63, "tensor": [[2.44, 0.02, 0.26], [0.04, 3.02, -0.04], [-0.27, 0.03, 2.44]]}, {"site": "Se1", "mean": -1.85, "tensor": [[-1.43, -0.6, 0.14], [-0.58, -1.87, 0.07], [0.14, 0.08, -2.25]]}, {"site": "Se2", "mean": -1.78, "tensor": [[-1.4, -0.61, 0.1], [-0.55, -1.82, 0.07], [0.15, 0.05, -2.12]]}, {"site": "Se3", "mean": -1.81, "tensor": [[-2.15, -0.08, -0.14], [-0.11, -1.86, -0.55], [-0.11, -0.63, -1.4]]}, {"site": "Se4", "mean": -1.83, "tensor": [[-2.22, -0.06, -0.14], [-0.02, -1.84, -0.58], [-0.12, -0.59, -1.42]]}]}, "structure": {"cell": {"a": 7.892, "b": 10.853, "c": 7.894, "beta": 90.03}, "sites": [["Zn", "2a", 0, 0, 0], ["Mn", "2b", 0, 0.4986, 0.5], ["Ga", "2a", 0, 0.4984, 0], ["Ga", "2b", 0, 0.0002, 0.5], ["Ga", "4c", 0.2497, 0.2494, 0.7533], ["Se", "4c", 0.0103, 0.8673, 0.7467], ["Se", "4c", 0.0125, 0.3633, 0.2413], ["Se", "4c", 0.2425, 0.1354, 0.4904], ["Se", "4c", 0.2455, 0.6313, 0.9871]], "relaxed_in": "r²SCAN+rVV10", "starting_structure": "a calculated one from the Alexandria database"}, "ground_state": {"method": "r²SCAN+rVV10", "program": "dft", "energy_above_hull_meV_per_atom": 1, "magnetic_order": "antiferromagnetic"}, "notes_on_the_results": {"notes": ["Those differ slightly, which adds to the error of any difference between the runs, and can by itself fail a check.", "The field's first k-mesh was too coarse, so HSE06's response is from a finer one."]}, "run_times": {"this_property": ["HSE06 single point (28 atoms, 12 k-points, spin-polarised): 1.9 min on 16 vCPUs (AMD EPYC).", "HSE06 DFPT permittivity and Born charges with their ground state (28 atoms, 12 k-points, spin-polarised): 78 min on 32 vCPUs (AMD EPYC).", "PBEsol+U single point, 2 runs (28 atoms, spin-polarised): 17 s (16 k-points) and 31 s (72 k-points) on 16 vCPUs.", "PBEsol+U single point with band energies, 3 runs (28 atoms, 72 k-points, spin-polarised): from 73 s (bands at 22 k-points) to 2.5 min (bands at 30 k-points) on 16 vCPUs, summing to 5.8 min.", "PBEsol+U DFPT permittivity and Born charges with their ground state (28 atoms, 12 k-points, spin-polarised): 6.9 min on 16 vCPUs (AMD EPYC).", "PBEsol+U DFPT permittivity and Born charges with their ground state (28 atoms, 24 k-points, 72-point k-mesh for the density and further k-points of its own for the field's response, spin-polarised): 9.6 min on 32 vCPUs (Intel Xeon).", "HSE06 DFPT permittivity and Born charges with their ground state (28 atoms, 40 k-points, further k-points of its own for the field's response, spin-polarised): 2.5 h on 32 vCPUs (AMD EPYC).", "Together these used 130 vCPU-hours."]}}